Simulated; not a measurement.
{"formula": "Ba(AsF6)F", "space_group": "P-1", "property": "doping limits", "method": {"name": "r²SCAN supercells of the charged native defects, at one k-point, corrected for their size, and set against HSE06's band edges", "program": "VASP 6.6.1, with our DFT code for the band edges and the permittivity, and pydefect 0.10.1 for the correction", "known_error": "Where two crystals' limits differed by 0.75 eV or more, the one with the lower value had reached the higher measured carrier density in 26 of 26 p-type pairs, mostly against three oxides, and 36 of 47 n-type ones, and in wide gaps the limits can be too hopeful by 0.7 eV or more."}, "notes": ["The limits are from vacancies of Ba, As and F; the vacancy of a whole AsF₆ ion; interstitial Ba, As and F; the antisites F on Ba, F on As, Ba on F, As on F and As on Ba. Of the sites of F, only three were calculated. Net charges are in brackets, with any spin. With its electrons paired, each is taken at its usual charges, or, if it has none, at growing charges of both signs, up to one that is too great for it, and beyond 4 only as far as its ions' full charges lead. Unpaired electrons are tried where one of those states has a level for them. A listed state needn't be the defect's stable one anywhere in the gap, and at a high charge may include carriers that the host traps beside it. No molecular ion was calculated as an interstitial. The supercell has 90 atoms, and its images lie 10.9 Å apart. There, at one mean-value k-point, away from Γ, VASP relaxed 108 defect structures with PBEsol, and then, with r²SCAN, each defect's best at each charge that it held. A relaxation stops, often at its first step in the second functional, once it is predicted to gain under 4 meV more in the first or 8 meV in the second, and that gain is counted. One that runs out of steps may have up to 50 meV left. The size correction (after Kumagai and Oba) uses a static permittivity of 6.8 to 8.1 by axis.", "A limit is the Fermi level at which the first of these native defects costs nothing, and says nothing of whether a dopant dissolves or is shallow. The growth may be as rich in F as the element is at 0 K, and isn't limited by the hot gas.", "Aligned by the mean electrostatic potential, HSE06's valence-band top lies 0.99 eV below r²SCAN's, and its conduction-band bottom 0.62 eV above r²SCAN's, whose gap is 4.77 eV with the supercell's settings. HSE06 can make a gap this wide too narrow, and both limits too hopeful. In our tests the limits were up to 0.7 eV too hopeful in main-group oxides and nitrides, and the gaps fell shortest in salts, while those of titanates and a tantalate were about right. The chemical potentials are bounded by the crystal's competing phases, calculated in our DFT code with r²SCAN at 0 K. Any lower form of its own formula is ignored.", "The remaining notes are on the crystal's structure and ground state.", "The gap of a halide in r²SCAN is typically 25 to 35% too narrow, by our tests."], "values": {"host_band_gap_eV": 6.39, "p_type_limit_above_valence_band_eV": null, "n_type_limit_below_conduction_band_eV": null, "growth_for_these_limits": "the best for each doping", "are_only_lower_bounds": true}, "structure": {"cell": {"a": 4.75, "b": 7.469, "c": 7.633, "alpha": 106.83, "beta": 102.17, "gamma": 90.23}, "sites": [["Ba", "2i", 0.1691, 0.3368, 0.2783], ["As", "2i", 0.3543, 0.1872, 0.7902], ["F", "2i", 0.0882, 0.0642, 0.846], ["F", "2i", 0.1305, 0.1816, 0.5783], ["F", "2i", 0.212, 0.3956, 0.9007], ["F", "2i", 0.2851, 0.5809, 0.5994], ["F", "2i", 0.3776, 0.6884, 0.2565], ["F", "2i", 0.4258, 0.7995, 0.9905], ["F", "2i", 0.4899, 0.977, 0.6895]], "relaxed_in": "r²SCAN", "starting_structure": "a guess, made by putting other elements into another crystal's structure, and relaxing or resizing it with learned potentials"}, "ground_state": {"method": "r²SCAN", "program": "our DFT code", "energy_above_hull_meV_per_atom": 0, "magnetic_order": "none"}, "notes_on_the_results": {"notes": ["p-type limit: not settled, since a calculation gave no energy for interstitial As (5+) and As on Ba (3+), which might pin first. The structures that did settle put it at 0.31 eV or more, counted from the valence-band top into the gap. With the Fermi level at that value, the F vacancy (+) costs nothing. This is with chemical potentials, counted from the elements at 0 K, of −12.55 eV for Ba, −14.56 eV for As and 0.00 eV for F, in equilibrium with F₂ and solid BaF₂ from the Materials Project.", "In that growth, with the Fermi level at the valence-band top, the formation energies, in the order in which the donors would pin it, are −0.31 eV for the F vacancy (+), −0.29 eV for interstitial F (+), 0.10 eV for the AsF₆ vacancy (+), 2.78 eV for Ba on F (3+), 2.43 eV for interstitial Ba (2+), 9.62 eV for As on F (4+), 6.17 eV for Ba on F (2+, spin 1/2), 9.90 eV for interstitial As (3+), 11.56 eV for As on F (3+, spin 1/2), 11.94 eV for interstitial As (2+, spin 1/2), 5.99 eV for As on Ba (+), 6.35 eV for interstitial Ba (+, spin 1/2), 12.80 eV for As on F (2+), 8.00 eV for Ba on F (+) and 16.34 eV for As on F (+, spin 1/2). For a lower form of As on F (3+, spin 1/2) there is only a rough estimate from PBEsol, by which it would pin the Fermi level later. Around the F vacancy (+), its 3 nearest Ba (at first 2.54 to 2.57 Å away) move about 0.2 Å outwards, and its 9 nearest F (at first 2.86 to 3.08 Å away) move by 0.1 to 0.3 Å inwards.", "n-type limit: not settled, since a calculation gave no energy for the F vacancy (−) and the whole cell rearranged around one form of As on F (2−) and one form of As on F (4−), which might pin first. The structures that did settle put it at 1.09 eV or more, counted from the conduction-band bottom into the gap. With the Fermi level at that value, the Ba vacancy (2−) costs nothing. This is with chemical potentials, counted from the elements at 0 K, of −7.10 eV for Ba, −0.93 eV for As and −2.73 eV for F, in equilibrium with solid BaF₂ from the Materials Project and solid BaAsF₅ (structure by analogy). The limit depends on how stable solid BaAsF₅ really is, for which only a predicted structure was used.", "In that growth, with the Fermi level at the conduction-band bottom, the formation energies, in the order in which the acceptors would pin it, are −2.18 eV for the Ba vacancy (2−), −3.40 eV for As on F (4−), −2.36 eV for As on F (3−, spin 1/2), −1.53 eV for As on F (2−), −1.75 eV for Ba on F (3−), −0.42 eV for interstitial F (−), −0.33 eV for the As vacancy (5−), 0.12 eV for Ba on F (2−, spin 1/2), 1.28 eV for the As vacancy (4−, spin 1/2), 0.74 eV for F on Ba (2−, spin 1/2), 4.49 eV for F on As (4−), 1.16 eV for As on F (−, spin 1/2), 1.23 eV for Ba on F (−), 2.07 eV for the Ba vacancy (−, spin 1/2), 6.79 eV for F on As (3−, spin 1/2), 4.61 eV for F on Ba (−) and 9.84 eV for F on As (2−, spin 1). For F on Ba (3−) there is only a rough estimate from PBEsol, by which it would pin the Fermi level later. Around the Ba vacancy (2−), its 10 nearest F (at first 2.54 to 3.09 Å away) move by up to 0.3 Å outwards.", "F on Ba (+), F on Ba (3+), F on As (2+), F on As (4+), As on F (6+), F on As (6−), F on As (−) and F on As (5−) are left out, since each gave no energy, so a limit may in truth lie deeper in the gap. One of the runs for each of As on F (4+), F on Ba (3−), F on As (2−, spin 1) and F on As (4−) gave no usable energy, so a cheaper form may have been missed."]}, "run_times": {"this_property": ["Our DFT code, r²SCAN single point (18 atoms, 45 k-points): 18 s on 4 vCPUs (AMD EPYC).", "Our DFT code, HSE06 single point with band energies (18 atoms, 24 k-points, bands at 3 k-points): 83 s on 16 vCPUs (AMD EPYC).", "Our DFT code, r²SCAN single point with band energies (18 atoms, 72 k-points, bands at 4 k-points): 8 s on 16 vCPUs (AMD EPYC).", "Our DFT code, r²SCAN DFPT Γ-point phonons, permittivity and Born charges with their ground state (18 atoms, 45 k-points, further k-points of its own for the field's response): 59 s on 16 vCPUs (AMD EPYC).", "pydefect, finite-size charge corrections, 111 runs: 2 to 5 s each on 4 vCPUs, summing to 4.5 min.", "Our DFT code, r²SCAN DFPT permittivity and Born charges with their ground state (18 atoms, 45 k-points, further k-points of its own for the field's response): 26 s on 16 vCPUs (AMD EPYC).", "Our DFT code, RPA@r²SCAN dielectric matrix at one q-point with its ground state (18 atoms, 2 k-points, 1,054 empty bands, 150 eV screening cutoff): 18 s on 16 vCPUs (Intel Xeon).", "Our DFT code, DD-RSH-CAM single point (18 atoms, 24 k-points): 44 s on 16 vCPUs (AMD EPYC).", "Our DFT code, DD-RSH-CAM's screened stand-in single point with band energies (18 atoms, 24 k-points, bands at 3 k-points): 2.1 min on 16 vCPUs (Intel Xeon).", "Its runs, timed or not, include those on the perfect crystal, and any on an element, but not those behind its hull of competing phases."]}}